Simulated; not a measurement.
{"formula": "Ca3Zn2Sn3", "space_group": "Cmcm", "property": "optical response and colour of a metal", "method": {"name": "r²SCAN", "program": "dft", "known_error": "In our tests on 21 metals, its reflectance near 633 nm missed the measured one by 4 percentage points in the median, but by 19 to 28 in copper, TiN and AuAl₂, and in an earlier test by 38 in VN."}, "notes": ["The spectrum is that of independent particles, without local fields or spin–orbit coupling. The free electrons' damping isn't calculated, but taken as 0.1 eV. The transitions between bands are smeared by 0.1 eV, and their lifetimes, which would smooth peaks and dips, are left out.", "A reflectance is a flat surface's at normal incidence, and the colour is that of its mirror reflection in daylight. They and ε are means over polarisations. The film is free-standing and has that mean ε, and the sunlight is AM1.5G. The sphere is far smaller than the wavelength, and a value for a range is a mean over photon energy.", "The lowest plasmon is taken as the first energy at which ε₁ rises through zero with an ε₂ under 2, or under 5 if that zero is sharp. The strongest peak of energy loss can lie far higher. Over 8 eV ε₁ often grazes zero, so the plasmon can be many eV wide, and another zero could have counted. Its energy hasn't been tested against measurement."], "structure": {"cell": {"a": 4.716, "b": 11.197, "c": 15.426}, "sites": [["Ca", "4c", 0, 0.1387, 0.25], ["Ca", "8f", 0, 0.4123, 0.1096], ["Zn", "8f", 0, 0.2857, 0.5991], ["Sn", "4c", 0, 0.8417, 0.25], ["Sn", "8f", 0, 0.1192, 0.0387]], "relaxed_in": "r²SCAN", "starting_structure": "a calculated one from the Alexandria database"}, "values": {"unscreened_plasma_energy_of_free_electrons_eV": 1.65, "least_unscreened_plasma_energy_over_polarisations_eV": 1.32, "polarisation_of_plasmon_and_onset": "along a", "lowest_plasmon_eV": 12.7, "interband_onset_eV": null, "reflectance_percent": {"450 nm": 59, "550 nm": 56, "633 nm": 55, "650 nm": 55}, "permittivity_at_633_nm": {"ε1": 7.3, "ε2": 28}, "interband_ε2": {"0.5 eV": 13, "0.75 eV": 24, "1 eV": 22, "1.25 eV": 17, "1.5 eV": 24, "2 eV": 27, "3 eV": 16, "5 eV": 5.3}, "colour_CIELAB": {"L*": 80, "a*": 0, "b*": -3, "C*": 3}, "sunlight_absorbed_by_an_opaque_piece_percent": 46, "daylight_through_a_10_nm_film_percent": 17, "width_of_hyperbolic_range_eV": 0.0, "absorption_of_a_small_sphere_in_water_um2_per_um3": {"400 to 700 nm": 11, "700 to 1350 nm": 3.4}, "mean_interband_ε2_from_800_to_2500_nm": 20}, "ground_state": {"method": "r²SCAN", "program": "dft", "energy_above_hull_meV_per_atom": 41, "magnetic_order": "none"}, "notes_on_the_results": {"notes": ["The free electrons' plasma energy is 1.65 eV (2.1 along a, 1.3 along b and 1.4 along c). The plasmon is given for light polarised along a, where the crystal conducts best. That polarisation's ε₁ first rises through zero at 0.44 eV, but with an ε₂ of 23 that is too damped to count as a plasmon. The lowest zero that is sharp, or has little loss, is the plasmon at 12.70 eV.", "Up to 8 eV, the mean ε₂ of the transitions between bands has local peaks of 25 at 0.8 eV and 30 at 1.8 eV. For light polarised along a, the ε₂ of the transitions between bands is already over 1 at 0.3 eV, the lowest energy that is looked at, so no onset is given. A clear window, in which it stays under 1 just above the plasmon, is looked for only where the plasmon lies under 5 eV.", "At 633 nm, by axis, ε is 12 + 18i along a, 3.6 + 39i along b and 6.4 + 27i along c. Depending on the polarisation, it reflects 47% along a, 62% along b and 55% along c, a contrast of 16 points by the unrounded values.", "The absorption of a small sphere of it in water has no strong, clear peak between 0.5 and 5 eV, but rises to 100 μm² per μm³ by 5 eV. The sphere's plasmon needs ε₁ near −3.5 and a small ε₂.", "From 2.20 eV to 2.69 eV, ε₁ is negative for one polarisation and positive for another, and that is the widest of several such stretches. But to count as hyperbolic it has to be larger in size than ε₂ in both, and no such range is 0.05 eV wide. Within that stretch it comes nearest at 2.52 eV, where ε is 5.2 + 26i along a, −4.2 + 29i along b and −3.9 + 21i along c."]}, "run_times": {"this_property": ["r²SCAN single point with independent-particle optics (16 atoms, 160 k-points, 40-point k-mesh for the optics, 239 bands, k·p interpolation between the k-points): 2.1 min on 16 vCPUs (Intel Xeon)."]}}